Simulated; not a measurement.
{"formula": "Na2Li3FeO4", "space_group": "Pnnm", "property": "relaxed structure and formation energy", "method": {"name": "r²SCAN+U (U = 2.5 eV on Fe)", "program": "dft", "known_error": "On oxides and halides with a U in our tests, it missed measured formation enthalpies by 0.03 eV per atom and volumes by 1% on average. Its competing phases and elements may have used any of our builds. Put on one zero, their energies agreed within 0.13 meV per atom in nine of ten, but about one magnetic run in fifty ended in another state."}, "notes": ["A learned potential took the relaxation's first steps, and DFT finished it. No distortion of lower symmetry was looked for, except any that an order of spins or orbitals brings, so the crystal may be unstable against one.", "The hull is built from a list of measured and predicted phases of these elements, in the same method. Most of those were relaxed by a learned potential and then loosely by DFT, which in a few left the potential's cell as it was.", "The energies of the metals with a U, and of O₂, F₂ and Cl₂, each have a shift that is fitted to measured formation enthalpies.", "A label such as Na1 counts that element's sites, in the structure's order.", "The formation energy is relative to bcc Na, bcc Li, Fe's fitted energy and O₂'s fitted energy.", "Our list of phases has no other structure of this formula, so none was compared.", "In our tests on oxides, the gap in r²SCAN with a U missed measured ones by 0.5 eV on average, and was about as often too wide as too narrow.", "r²SCAN+U can choose the wrong magnetic order, or give one to a crystal that really has none."], "values": {"formation_energy_eV_per_atom": -1.882, "energy_above_hull_meV_per_atom": 0, "band_gap_eV": 3.19, "gap_is_direct": true, "least_direct_gap_eV": 3.19, "density_g_per_cm3": 2.9, "volume_Å3_per_atom": 10.67, "magnetic_order": "antiferromagnetic", "kind_of_order_is_decided_in_this_method": true, "net_moment_μB_per_formula_unit": 0.0, "dimensions_of_bonding": 3, "is_polar": false, "nearest_neighbours_Å": {"Li–O": 1.86, "Fe–O": 1.87, "Na–O": 2.4}, "neighbours": {"Na1": "6 O (2 at 2.40, 2 at 2.45 and 2 at 2.56 Å) [NaO₆ octahedron, angles 77 to 100°]", "Na2": "6 O at 2.40 to 2.72 Å and 5 Li (2 at 2.70, 2 at 2.71 and 1 at 2.76 Å) [NaO₆ octahedron, uneven bonds, angles 73 to 104°]", "Li1": "4 O (2 at 1.86, 1 at 2.07 and 1 at 2.08 Å), 2 Li at 2.41 Å and 1 Fe at 2.43 Å [LiO₄, with angles of 98, 102, 111 and 127°]", "Li2": "4 O (2 at 1.94, 1 at 2.01 and 1 at 2.05 Å) [LiO₄ tetrahedron, angles 94 to 119°]", "Fe": "4 O (2 at 1.87, 1 at 1.90 and 1 at 1.91 Å) and 1 Li at 2.43 Å [FeO₄ tetrahedron, angles 104 to 119°]", "O1 and O2": "1 Fe at 1.90 to 1.91 Å, 3 Li at 1.94 to 2.08 Å and 3 Na at 2.40 to 2.56 Å", "O3": "3 Li (1 at 1.86, 1 at 1.94 and 1 at 2.01 Å), 1 Fe at 1.87 Å and 3 Na (1 at 2.40, 1 at 2.61 and 1 at 2.72 Å)"}, "shortest_distances_of_other_pairs_Å": {"Na–Fe": 2.93, "Na–Na": 3.14}, "lowest_mixture_of_other_formulas": [{"formula": "Na3FeO3", "space_group": "P2_1/c", "share_of_atoms": 0.467, "formation_energy_eV_per_atom": -1.695, "structure_is_from": "the Materials Project"}, {"formula": "Li5FeO4", "space_group": "Pbca", "share_of_atoms": 0.333, "formation_energy_eV_per_atom": -2.015, "structure_is_from": "the Materials Project"}, {"formula": "Li2O", "space_group": "Fm-3m", "share_of_atoms": 0.2, "formation_energy_eV_per_atom": -2.031, "structure_is_from": "the Materials Project"}], "energy_above_that_mixture_meV_per_atom": -14}, "structure": {"cell": {"a": 7.901, "b": 8.243, "c": 6.555}, "sites": [["Na", "4e", 0, 0, 0.2395], ["Na", "4g", 0.2572, 0.2492, 0], ["Li", "4g", 0.2673, 0.9144, 0], ["Li", "8h", 0.0136, 0.3521, 0.2574], ["Fe", "4g", 0.2262, 0.6217, 0], ["O", "4g", 0.0477, 0.7771, 0], ["O", "4g", 0.4409, 0.7247, 0], ["O", "8h", 0.1962, 0.5093, 0.2458]], "relaxed_in": "r²SCAN+U (U = 2.5 eV on Fe)", "before_relaxation": {"source": "a calculated one from the Materials Project", "space_group": "Pnnm", "cell": {"a": 8.031, "b": 8.386, "c": 6.653}, "sites": [["Na", "4e", 0, 0, 0.24], ["Na", "4g", 0.2584, 0.2516, 0], ["Li", "4g", 0.2679, 0.9155, 0], ["Li", "8h", 0.0138, 0.3519, 0.2559], ["Fe", "4g", 0.2261, 0.6231, 0], ["O", "4g", 0.0483, 0.7774, 0], ["O", "4g", 0.4396, 0.7253, 0], ["O", "8h", 0.1963, 0.5102, 0.2441]]}}, "notes_on_the_results": {"notes": ["Through its 6 O, Na1 shares edges with 6 Na, 4 Li and 2 Fe, and corners with 10 Li and 2 Fe. Through its 6 O, Na2 shares edges with 4 Na, 5 Li and 1 Fe, and corners with 4 Na (Na–O–Na 161°), 8 Li and 4 Fe. Through its 4 O, each Li shares edges with 3 Na, 2 Li and 1 Fe, and corners with 6 Na, 4 Li (Li–O–Li 109 to 119°) and 2 Fe. Through its 4 O, Fe shares edges with 3 Na and 3 Li, and corners with 6 Na and 6 Li.", "The relaxed crystal is itself among the listed phases, one from the Materials Project, and the Materials Project or the COD lists a sample in its space group.", "Occupations of the d shells' natural orbitals, out of 1 for each spin, with U = 2.5 eV on Fe: Fe, majority 1.00 × 2, 0.99 × 3 and minority 0.24, 0.22 × 2, 0.14 × 2.", "The band gap is direct, at Γ."]}, "run_times": {"relaxation_and_ground_state": ["The learned potential PET-OMat, first guess at the structure, which DFT may not use (40 atoms): 13 s on 4 vCPUs (AMD EPYC).", "r²SCAN+U single point, 22 runs (spin-polarised): from 8 s (40 atoms, 24 k-points, light settings) to 46 s (40 atoms, 96 k-points) on 16 vCPUs (AMD EPYC), summing to 8.1 min.", "r²SCAN+U single point (40 atoms, 24 k-points, light settings): 16 s on 4 vCPUs (AMD EPYC).", "r²SCAN+U relaxation (40 atoms, 24 k-points, spin-polarised, 6 steps): 23 s on 16 vCPUs (AMD EPYC).", "r²SCAN+U single point with band energies, 2 runs (40 atoms, 96 k-points, spin-polarised): 43 s (bands at 4 k-points) and 70 s (bands at 57 k-points) on 16 vCPUs (AMD EPYC).", "Together these used 2.8 vCPU-hours."]}}